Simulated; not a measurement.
{"film": "amorphous InGaZnO₄", "defect": "one or two trapped holes", "series": "Trapped holes in amorphous InGaZnO₄, from site to site", "method": "Plane-wave PAW DFT in our DFT code, at the one k-point (¼, ¼, ¼) and at the film's own fixed lattice. r²SCAN found the structures, with the middle of a smooth cutoff at 330 eV in the searches and then at 540 eV. HSE06, DD-PBE0 and HISS are single points at those structures, at 510 eV. DD-PBE0 has 1/ε∞ = 0.276 of exact exchange, by the film's calculated ε∞, and HISS is a double range-separated hybrid. An even number of electrons was relaxed without spin, and then tested for a lower magnetic state in r²SCAN, but not in the hybrids. \"HSE06, relaxed\" is no single point, but has each structure converged again in HSE06. At each charge DFT relaxed starting structures about the site. Where a first round of those gave a form of the wanted sort, with an even number of electrons, a learned potential proposed more. The lowest form of that sort was taken, which needn't be the lowest in the cell. Where hops were searched, it then settled, step by step, into any lower minimum that it reaches with its charge kept, either over less than 0.2 eV or, if that minimum is no hop away, by a way no higher than its lowest hop. The film wasn't annealed about it. No atom comes or goes, and charge 0 is the perfect film. At +2 two O are bonded, as a peroxide. The first starts lay within about 3.5 Å of the chosen O, and were followed wherever they relaxed to. At +1 one hole is trapped, within 4.2 Å of the chosen O, and may lie on other atoms. A single hole counts as trapped if two atoms have at least 0.45 of its spin in r²SCAN, by Hirshfeld's moments. r²SCAN tends to spread a hole, and to distort the film too little about it. It may find none where a hybrid would, and the hybrids' single points may bind one too weakly. That, or a missed form, would make the correlation energy U too low. So a hole was also relaxed in HSE06 directly, with the metals pushed back from one O near the defect, and the spin set there. It began from r²SCAN's lowest minimum, or from the form with no hole, and r²SCAN's starts may include its result. In \"HSE06, relaxed\", levels and comparisons between sites take the lower of the two forms, unless that hole went over 4.2 Å away. Where it's over 0.1 eV the lower, those comparisons leave out the other methods' values that involve this charge, as a film's means always do. They leave out those values in every method where HSE06's hole didn't stay at the defect, and r²SCAN's lies over 0.2 eV above one that spread or went elsewhere. A formation energy has the Fermi level at the same method's conduction edge and has Kumagai and Oba's correction for a charge's images. A level (q/q′) is the Fermi level at which those charges' lowest forms tie. Unless they say otherwise, levels are counted from the same method's conduction edge in the perfect cell, with its atoms at rest, so a positive one is in the band. The valence edge is that cell's highest filled level, and a level under it means that the holes would rather be in the band. Two charges' forms may lie at different places, and what is calculated from both then includes the energy of that move. The edges are from a 2×2×2 mesh through Γ. Electrons that spread over more than a quarter of the atoms are the band's, and give no value. Atoms' charges and spins, lengths and harmonic wavenumbers are r²SCAN's, the last with all but the defect's own atoms held. A free energy adds the ideal gases, those atoms' modes and an O₂'s spin states, less the chosen O's three modes for each O of the film that those atoms include or replace, and no other change in the film's vibrations or edges. To see whether the glass itself had relaxed, each of r²SCAN's forms was undone and relaxed, which can miss a gain. A form one hop away wasn't, and may include one. It's the end of a hop that was recorded, and others may end lower. In, Ga and Zn count as bonded to O, F or N within 2.65, 2.35 and 2.5 Å, and to Cl within 0.35 more. Two anions are bonded within 2.1 Å, or 2.3 with Cl. A metal's count of O leaves out an added O₂. Its bond to O is broken or made if it passes that length by 0.15 Å on both sides. Coordinates are in Å from the middle of the defect's anions, or from the O that has most of a lone hole, as are a form's distances to the chosen site and to other forms. The film's change leaves out any atom that is added or taken out, with its bonds.", "film's_making": "The film is modelled by 8 cubic, periodic and stoichiometric cells of 168 atoms, with no surface and no hydrogen of their own. A learned potential cooled each from a melt, at 10 K/ps from 1,900 to 700 K, at no pressure. r²SCAN relaxed the cells to zero pressure, though a cube keeps a shear stress of about 1 GPa, and aged them: it put a vacancy (neutral, and +2) or a proton at each O, or a hydride beside each metal atom, relaxed, undid that and relaxed again, and kept any form that was over 0.04 eV lower with no O–O or metal–metal bond. A wider search can still find lower ones. A sputtered or ALD film isn't made so, and its structure may differ.", "known_errors": "At 30 sites of ten such defects in three compositions, r²SCAN's search was repeated with up to twice the starts and other random shakes. Of their 55 forms, 51 kept their energy within 0.05 eV. The other four differed by 0.3 to 0.5 eV (20 to 35% of r²SCAN's mean gap), two each way, so a search can miss a lower form. In cells four times as large, relaxed again in r²SCAN at the lower cutoff and with no new search, 55 formation energies moved by 0.13 eV, and 39 levels by 0.12 (root mean squares; both about 9% of that gap). Those of charged added O, of two holes and of two trapped electrons moved by up to 0.5. One lone hole spread further there. At the same structures, 16 r²SCAN levels differed in VASP by 0.04 eV, and 47 formation energies by 0.08 (root mean squares; 3 and 6% of that gap). From each method's conduction edge, 27 two-electron levels of added O, and of N, F or Cl in an O's place, lay on average 0.60 eV higher in r²SCAN than in the RPA with G₀W₀'s edge, and 0.42 higher in HSE06 (20 and 14% of G₀W₀'s gap). DD-PBE0's and HISS's differed from the RPA's by 2 and 4% of it (root mean squares).", "lab_check": "No energy or level of this defect in an amorphous film was compared with a measurement, so those and their trends with composition are unchecked. We found no sound measured energy of a peroxide of In, Ga or Zn. In crystals, the enthalpies of making Li₂O₂, SrO₂ and BaO₂ from their metals' oxides and O₂ were compared with measured ones, at 298 K and with r²SCAN's harmonic modes. HSE06's were too high by 0.29 eV for each added O (a root mean square; 49% of their size), which misses our bar of 0.2 eV, DD-PBE0's by 49%, HISS's by 41% and r²SCAN's by 27%. HSE06's changes between metals were off by 17% of the measured changes, within our bar of 50%. In crystalline β-Ga₂O₃ a spin resonance is put down to a hole that traps itself on one O, though that is disputed. r²SCAN's search found none there, which is a miss. HSE06's direct relaxation was added after that, and so doesn't count, but traps one, with its level 0.14 eV (3% of the gap) over the valence edge. HSE06's gap of amorphous InGaZnO₄ is 21% under measured ones, and DD-PBE0's and HISS's are 8 to 9% over.", "cell": {"atoms": "In24 Ga24 Zn24 O96", "side_Å": 12.92, "film's_density_g/cm³": 5.84}, "site": "cell 3, site 152, an O that was chosen for having the largest share of its cell's highest filled level in r²SCAN", "that_O_in_the_perfect_film": {"its_metals_(and_how_many_O_each_has)": "Ga at 1.79 Å (4 O), Zn at 1.90 Å (5 O), Zn at 2.05 Å (5 O)", "Bader_charge_e": -1.29, "electron's_potential_energy_over_the_mean_at_O_eV": 0.72, "atoms_within_3.5_Å_of_it_xyz": "O 0.00 0.00 0.00; Ga 0.51 1.19 1.24; Zn -1.73 -0.62 -0.52; Zn 0.66 0.47 -1.88; O 1.82 -1.19 -1.80; O -1.05 -0.19 -2.63; O -0.11 2.38 -1.59; O -1.92 -1.72 1.30; O 2.29 1.60 0.89; Zn 2.93 -0.11 -0.26; O 0.24 0.40 2.96; O -0.48 2.75 1.40; Zn -0.95 -1.15 2.89; O 2.83 -1.33 1.23; O 0.85 -3.31 -0.12"}, "cell's_gap_eV": {"r²SCAN": 1.26, "HSE06": 2.38, "DD-PBE0": 3.33, "HISS": 3.27, "HSE06, relaxed": 2.4}, "calculated_static_permittivity_in_the_correction": 13.1, "charges": [{"charge": "+2", "starting_structures": "57, of which 2 shared their charge with a band, or had no bond to hold it", "it_is": "a peroxide ion", "bonds": ["O–O at 1.505 Å"], "its_anions": [{"atom": "O", "its_metals_(and_how_many_O_each_has)": "Ga at 1.99 Å (4 O), In at 2.40 Å (6 O)", "Bader_charge_e": -0.71}, {"atom": "O", "its_metals_(and_how_many_O_each_has)": "Ga at 1.92 Å (4 O), Zn at 2.12 Å (4 O), Zn at 2.41 Å (5 O)", "Bader_charge_e": -0.72}], "from_the_chosen_site_Å": 1.78, "film's_change": {"furthest_move": "O by 1.05 Å", "move_over_0.5_Å": "1 O and 1 Zn", "bonds_broken": "1 Zn–O", "bonds_made": "1 Ga–O and 1 Zn–O"}, "atoms_within_3.5_Å_xyz": "O -0.06 0.64 -0.39; O 0.06 -0.64 0.39; Zn 0.85 -1.45 -1.41; Ga 0.80 -0.16 2.10; Ga -0.06 2.27 0.77; In -1.77 0.15 -2.01; O -0.97 -1.80 -1.78; O -0.23 1.34 2.37; Zn -1.88 -2.05 0.16; O -2.93 -0.35 -0.27; O 2.55 0.04 1.67; O 1.64 2.98 0.57", "its_own_atoms'_wavenumbers_cm⁻¹": [837, 564, 424, 292, 215, 168], "formation_energy_eV": {"r²SCAN": 2.89, "HSE06": 3.2, "DD-PBE0": 4.01, "HISS": 4.05, "HSE06, relaxed": 3.26}, "of_which_the_images'_correction_in_r²SCAN_eV": 0.45}, {"charge": "+1", "starting_structures": "11, of which 7 spread the hole over many atoms", "atoms_with_at_least_0.1_of_the_hole's_spin": [{"atom": "O", "its_metals_(and_how_many_O_each_has)": "Ga at 1.92 Å (4 O), Zn at 2.14 Å (5 O), In at 2.27 Å (6 O)", "Bader_charge_e": -1.04, "spin": 0.47}, {"atom": "O", "its_metals_(and_how_many_O_each_has)": "Ga at 1.83 Å (4 O), Zn at 1.96 Å (5 O), Zn at 2.07 Å (5 O)", "Bader_charge_e": -1.05, "spin": 0.42, "from_the_first_Å": 2.37}], "from_the_chosen_site_Å": 2.71, "film's_change": {"furthest_move": "O by 0.48 Å", "bonds_made": "1 Ga–O"}, "atoms_within_3.5_Å_xyz": "O 0.00 0.00 0.00; Ga -0.08 1.41 1.29; Zn 0.81 -1.90 -0.57; In -1.78 -0.55 -1.30; O -0.03 -1.96 1.33; O -0.96 -2.48 -1.16; O -1.28 2.60 0.60; O -0.34 0.53 2.92; Ga 0.67 -1.02 2.74; O 1.59 2.27 1.24; O 2.71 1.32 -1.07; O -2.42 1.34 -1.72; O -3.07 -1.08 0.42; Ga -1.35 2.72 -1.27; O -0.61 -0.21 -3.33; O 1.93 -1.62 -2.29; O 0.32 2.83 -1.92; O 2.43 -0.68 2.33; Zn -1.72 -2.86 0.89", "formation_energy_eV": {"r²SCAN": 1.33, "HSE06": 1.72, "DD-PBE0": 2.15, "HISS": 2.27, "HSE06, relaxed": 1.76}, "of_which_the_images'_correction_in_r²SCAN_eV": 0.12, "the_hole_as_it_relaxed_in_HSE06_directly,_with_that_method's_lengths_and_spins": {"atoms_with_at_least_0.1_of_the_hole's_spin": [{"atom": "O", "its_metals_(and_how_many_O_each_has)": "Zn at 1.97 Å (5 O), Zn at 2.00 Å (4 O), In at 2.12 Å (5 O)", "spin": 0.46}, {"atom": "O", "its_metals_(and_how_many_O_each_has)": "Zn at 1.94 Å (4 O), Zn at 2.10 Å (5 O), In at 2.19 Å (6 O), Zn at 2.25 Å (5 O)", "spin": 0.45, "from_the_first_Å": 2.39}], "from_the_chosen_site_Å": 3.65, "from_the_other_charges'_forms_Å": {"+2": 4.2}, "film's_change": {"furthest_move": "O by 0.47 Å", "bonds_made": "1 Ga–O"}, "formation_energy_eV": {"HSE06, relaxed": 2.0}}}], "between_the_charges'_forms_in_r²SCAN_Å": {"+2 and +1": 1.0}, "levels_from_the_conduction_edge_eV": {"(+2/0)": {"r²SCAN": -1.45, "HSE06": -1.6, "DD-PBE0": -2.01, "HISS": -2.03, "HSE06, relaxed": -1.63}, "(+2/+1)": {"r²SCAN": -1.56, "HSE06": -1.47, "DD-PBE0": -1.86, "HISS": -1.78, "HSE06, relaxed": -1.5}, "(+1/0)": {"r²SCAN": -1.33, "HSE06": -1.72, "DD-PBE0": -2.15, "HISS": -2.27, "HSE06, relaxed": -1.76}}, "those_levels_over_the_valence_edge_eV": {"(+2/0)": {"r²SCAN": -0.19, "HSE06": 0.78, "DD-PBE0": 1.32, "HISS": 1.24, "HSE06, relaxed": 0.77}, "(+2/+1)": {"r²SCAN": -0.31, "HSE06": 0.91, "DD-PBE0": 1.47, "HISS": 1.49, "HSE06, relaxed": 0.89}, "(+1/0)": {"r²SCAN": -0.07, "HSE06": 0.66, "DD-PBE0": 1.18, "HISS": 1.0, "HSE06, relaxed": 0.64}}, "correlation_energy_U,_the_second_electron's_level_less_the_first's_eV": {"r²SCAN": 0.23, "HSE06": -0.25, "DD-PBE0": -0.29, "HISS": -0.49, "HSE06, relaxed": -0.25}, "notes": ["In r²SCAN the level (+2/0) is under the valence edge, so that charge's holes would rather be in the band.", "In r²SCAN the level (+2/+1) is under the valence edge, so that charge's holes would rather be in the band.", "In r²SCAN the level (+1/0) is under the valence edge, so that charge's holes would rather be in the band."], "note_on_the_runs": "A run of rough relaxations has up to four, with the time of all and the steps of the longest.", "run_times": ["rough r²SCAN relaxations of a search, in our DFT code, 30 runs (168 atoms): 67 to 2,279 s each on 4 vCPUs (AMD EPYC, Intel Xeon).", "relaxations with a learned potential, and not DFT (168 atoms): 6 s on one shared H100.", "r²SCAN relaxation and single point, in our DFT code, 5 runs (168 atoms): 182 to 661 s each on 8 vCPUs (AMD EPYC, Intel Xeon).", "single points in HSE06, DD-PBE0, HISS, with the search for lower states, in our DFT code, 2 runs (168 atoms): 50 to 117 s each on one H100.", "HSE06 relaxation and single point, in our DFT code, 3 runs (168 atoms): 25 to 89 s each on one H100.", "r²SCAN force constants by finite differences, in our DFT code, 2 runs (168 atoms): 515 to 836 s each on 8 vCPUs (Intel Xeon).", "single points in HSE06, DD-PBE0, HISS, with the search for lower states, in our DFT code (168 atoms): 38 s on one H200.", "HSE06 relaxation and single point, in our DFT code (168 atoms): 26 s on one H200.", "single points in r²SCAN, HSE06, DD-PBE0, HISS, with the search for lower states, in our DFT code (168 atoms): 125 s on one H200.", "single points in HSE06, with the search for lower states, in our DFT code (168 atoms): 37 s on one H200."]}